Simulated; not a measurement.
{"material": "amorphous La₆₄Sr₃₆ oxide", "nominal_atomic_percent": {"La": 27.59, "O": 56.9, "Sr": 15.52}, "how_its_cells_were_made": "The learned potential PET-MAD-S 1.6 cooled 6 melts of about 101 atoms (starting temperature 3500 to 4100 K) at 77 to 800 K/ps, with its pressure corrected to DFT's, to 45% of their starting temperature, and then to 300 K in a few ps. VASP, in r²SCAN+rVV10 without spin, then relaxed each glass's atoms and volume at 0 K. Springs kept the hot anions from pairing. So fast a quench leaves more disorder than a real glass has, and the composition may really crystallise or unmix.", "cell": "Number 2 of 6. One cell's values scatter about the glass's.", "atoms_in_the_cell": {"La": 28, "O": 57, "Sr": 15}, "structure": {"method": "A learned potential's quench, last relaxed in r²SCAN+rVV10 by our DFT code.", "cubic_cell_side_angstrom": 12.33, "positions_angstrom": {"La": [[4.39, 0.91, 3.46], [11.14, 7.26, 8.41], [10.61, 3.86, 5.54], [12.11, 9.93, 0.03], [2.19, 7.51, 9.96], [0.83, 10.95, 9.13], [11.56, 4.2, 1.93], [11.74, 4.2, 10.58], [11.68, 9.9, 6.0], [5.77, 9.7, 3.9], [7.2, 1.31, 9.66], [2.85, 4.81, 0.65], [8.41, 3.95, 12.14], [5.35, 1.96, 0.15], [5.79, 4.43, 3.26], [7.07, 11.01, 0.35], [7.98, 1.55, 2.63], [1.94, 10.58, 3.38], [11.3, 0.65, 3.24], [5.72, 7.55, 0.62], [3.0, 9.06, 6.65], [5.68, 6.67, 6.23], [9.65, 7.28, 11.81], [5.02, 3.33, 6.54], [8.03, 1.17, 6.12], [12.18, 7.51, 3.04], [10.12, 0.62, 12.22], [7.54, 9.99, 7.07]], "O": [[6.18, 1.58, 7.54], [9.27, 10.46, 12.0], [7.13, 9.16, 1.92], [11.85, 11.81, 7.44], [7.56, 6.31, 12.19], [2.7, 11.98, 8.2], [11.49, 11.94, 10.49], [2.16, 9.81, 10.78], [3.63, 3.12, 11.54], [3.43, 7.31, 8.07], [5.16, 0.43, 10.61], [12.11, 12.08, 1.16], [10.6, 8.79, 4.26], [9.33, 2.72, 7.27], [5.25, 9.99, 7.64], [3.61, 3.56, 8.31], [2.98, 12.14, 1.86], [3.74, 2.87, 2.2], [6.33, 2.21, 4.46], [0.79, 9.0, 7.8], [9.92, 5.97, 9.87], [5.49, 9.59, 11.68], [6.97, 11.45, 5.43], [9.9, 2.51, 1.4], [4.11, 5.05, 4.99], [9.83, 9.09, 7.5], [9.63, 1.86, 4.45], [10.83, 5.56, 3.77], [0.58, 2.68, 9.07], [3.64, 6.47, 11.42], [8.45, 12.07, 8.3], [3.39, 1.83, 5.47], [4.35, 8.19, 5.11], [1.37, 5.57, 2.52], [1.27, 9.13, 1.65], [10.11, 5.73, 6.88], [7.76, 0.91, 12.02], [11.34, 8.67, 10.44], [6.86, 3.28, 1.45], [6.69, 3.36, 10.62], [6.07, 0.16, 1.96], [1.3, 8.69, 4.75], [0.73, 3.72, 0.09], [0.43, 3.29, 5.9], [4.29, 8.9, 2.28], [0.62, 5.91, 9.36], [7.07, 5.54, 4.76], [9.31, 12.07, 2.19], [10.47, 5.24, 0.16], [6.21, 5.09, 7.83], [3.83, 11.1, 4.69], [4.63, 5.89, 1.88], [0.32, 11.68, 4.64], [0.45, 2.35, 2.86], [7.19, 8.44, 5.46], [10.9, 8.29, 1.23], [9.83, 2.62, 10.55]], "Sr": [[4.93, 4.87, 9.88], [1.6, 1.52, 0.94], [10.85, 1.38, 8.64], [4.68, 12.17, 6.69], [9.82, 10.46, 9.6], [9.08, 6.95, 4.99], [8.49, 4.62, 8.46], [3.38, 10.14, 0.54], [3.18, 7.1, 3.41], [9.37, 9.72, 2.42], [4.45, 10.62, 9.77], [1.56, 4.49, 7.67], [1.24, 0.97, 6.35], [2.88, 1.83, 9.64], [2.12, 3.66, 4.1]]}}, "density": {"method": "The volume that VASP's r²SCAN+rVV10 gave after the learned potential's quench.", "known_error": "It was 4% from the measured density (root mean square) in 45 oxide glasses and dense films.", "g_per_cm3": 5.42}, "thermal_conductivity": {"method": "Calculated by the harmonic theory of Allen and Feldman, in r²SCAN+rVV10 without spin, by our plane-wave PAW DFT code. That relaxed the cell's atoms again at its volume, to 0.003 eV/Å, and found its force constants by perturbation theory, at 500 eV and Γ. They were interpolated to 4×4×4 wavevectors, with the long-ranged forces of the Born charges. A mode's diffusivity sums its couplings to the others by the heat flux, and we gave that sum's delta function a Gaussian's standard deviation of 0.75 meV, which is four spacings of the lower half of the modes. The modes have Bose–Einstein statistics, and the structure is frozen at every temperature. Anharmonicity, the long free paths of sound waves, any electrons' heat and a film's interfaces are left out.", "known_error": "It usually reads low, and it failed its check on films. For about 55 bulk oxide glasses at room temperature, it gave a median 0.8 of the measured value, and 0.65 to 1.1 for eight in ten. About a quarter of those were measured as diffusivities, which we multiplied by our own heat capacities. For 19 oxide and nitride films the median was 0.8 too, but that range was 0.5 to 1.6, and it predicted the changes between one laboratory's films no better than assuming none. In–Zn and In–Ga–Zn oxides read 0.45 to 0.75, and no oxide of Hf or Zr could be checked. Other temperatures are nearly unchecked, and the cold values can be much lower still, as Si₃N₄'s was at 100 K.", "at_300_k_w_per_m_k": 0.674, "along_x_y_and_z_at_300_k_w_per_m_k": [0.675, 0.657, 0.689], "by_temperature_w_per_m_k": {"100 K": 0.435, "150 K": 0.545, "200 K": 0.61, "250 K": 0.649, "300 K": 0.674, "400 K": 0.702, "500 K": 0.716, "600 K": 0.724}}, "dielectric_response": {"method": "Perturbation theory in r²SCAN+rVV10 by our DFT code, on a shifted 2×2×2 mesh, with the ions' part from the harmonic modes at Γ. One soft mode can dominate that part in a cell.", "known_error": "These weren't themselves checked against measurements. In 356 oxide cells both constants were a median 2% above those of a method in VASP, whose static constant erred by about 25% against measured oxides. That one was 1.6 to 1.8 times too high for five of nine films with much La or Zr, and only 0.4 to 0.6 of the four highest measured constants, those of Nb₂O₅, SrTa₂O₆, LaLuO₃ and a bismuth borate.", "electronic_dielectric_constant": 3.84, "static_dielectric_constant": 20.5, "mean_born_charges_e": {"La": 3.87, "O": -2.54, "Sr": 2.41}}, "notes_on_the_results": {"remarks": ["2 of the 6 melts showed Bragg peaks at first, and ended amorphous only when cooled again, faster."]}, "run_times": ["r²SCAN+rVV10 relaxation, perturbation theory with a field and Allen–Feldman sums in our DFT code (100 atoms): 802 s on 16 vCPUs (AMD EPYC)."]}